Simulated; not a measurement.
{"formula": "K8CaSe6", "space_group": "I-42m", "property": "band gap", "method": {"name": "HSE06, without phonons or spin–orbit coupling", "program": "dft", "known_error": "In our tests HSE06 closed several narrow gaps, of up to 0.3 eV, and an optical one of 0.75 eV. A zero can also be false where the real crystal has a lower symmetry."}, "notes": ["The calculation keeps the crystal's symmetry, so it could miss a gap that needs orbitals or charges to order, or atoms to pair."], "structure": {"cell": {"a": 12.62, "c": 5.62}, "sites": [["K", "16j", 0.0893, 0.276, 0.2672], ["Ca", "2a", 0, 0, 0], ["Se", "4c", 0, 0.5, 0], ["Se", "8i", 0.1469, 0.1469, 0.7756]], "relaxed_in": "r²SCAN+rVV10", "starting_structure": "a guess, made by putting other elements into a structure that a learned potential had relaxed, and scaling its cell"}, "values": {"band_gap_eV": 0.0}, "ground_state": {"method": "r²SCAN+rVV10", "program": "dft", "energy_above_hull_meV_per_atom": 26, "band_gap_eV": 0.0, "magnetic_order": "none"}, "run_times": {"this_property": ["HSE06 single point with band energies (15 atoms, 45 k-points, bands at 5 k-points): 80 s on 16 vCPUs (Intel Xeon)."]}}